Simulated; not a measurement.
{"formula": "La3MoO7", "space_group": "P2_12_12_1", "property": "phonon spectrum", "method": {"name": "harmonic phonons by finite displacements in r²SCAN+U", "program": "The DFT code for the forces and phonopy 4.13 for the interpolation, with our own scripts for the force constants and sums", "known_error": "In our tests of r²SCAN on magnetic insulators, mostly with a U, the highest optical frequency at Γ, without any longitudinal shift, was typically 1% from the measured one and at worst 35% (17 crystals), and the entropy, which lacks the spins' part, up to 22% too low (4)."}, "notes": ["The force constants are from frozen waves at 8 distinct wavevectors, on a superlattice that is at least 15 Å across.", "The LO–TO splitting is from Born charges and ε∞ found by perturbation theory with PBEsol+U, on the crystal as relaxed in PBEsol+U, with a U of 4.38 eV on Mo, so the longitudinal modes and the highest frequency are less sure than the rest.", "The optical frequencies at Γ are without the shift of the longitudinal modes.", "The sums over the modes are given whether or not the crystal survives to each temperature, and leave out anharmonicity, thermal expansion and the spins' part.", "An instability between the calculated wavevectors could be missed, as could a weak one to a uniform strain.", "The Debye temperature is that of a Debye spectrum with the same mean frequency, and can lie far from the usual one, which rests on the sound waves.", "The dispersion's lines are in the reciprocal axes of the conventional cell, and run from Γ up to the wave that doubles the primitive cell. A point with * is interpolated, which is least sure for the lowest branches, and can make a real mode imaginary. At ζ = 0 the longitudinal modes have their shift for that direction. Only the lowest and the highest modes are listed, and … stands for the rest.", "Wavevectors q are in the reciprocal axes of the conventional cell.", "The remaining notes are on the crystal's structure and ground state.", "The gap in r²SCAN+U may be too narrow, but a U on Mo or W can also open a gap in a crystal that is really a metal.", "r²SCAN+U can choose the wrong magnetic order, or give one to a crystal that really has none.", "A U can give moments to a compound with one d electron that really has none, as it does the metal SrVO₃, and VO₂, whose ions really pair."], "values": {"has_imaginary_modes": false, "highest_frequency_cm-1": 782, "optical_frequencies_at_gamma_cm-1": [70, 73, 75, 76, 78, 79, 80, 87, 87, 88, 89, 90, 93, 93, 103, 103, 108, 110, 116, 118, 118, 131, 132, 133, 133, 135, 137, 138, 141, 141, 148, 148, 151, 156, 159, 165, 166, 166, 182, 184, 186, 188, 189, 196, 212, 214, 219, 222, 224, 227, 228, 232, 233, 237, 239, 251, 252, 255, 257, 260, 267, 268, 269, 272, 274, 277, 282, 294, 294, 300, 301, 306, 309, 315, 316, 319, 324, 328, 329, 331, 335, 336, 345, 349, 354, 356, 357, 358, 363, 368, 383, 384, 387, 392, 393, 394, 403, 409, 411, 416, 420, 422, 428, 438, 452, 454, 463, 471, 489, 499, 501, 504, 512, 521, 521, 535, 537, 549, 558, 558, 598, 599, 602, 641, 692, 721, 731, 779, 780], "highest_longitudinal_frequency_at_gamma_cm-1": 782, "frequencies_at_zone_boundary_cm-1": {"q = (0, 0, 1/2)": [46, 46, 51, 51, 68, 68, 80, 80, 83, 83, 84, 84, 91, 91, 98, 98, 103, 103, 106, 106, 111, 111, 120, 120, 123, 123, 132, 132, 138, 138, 140, 140, 143, 143, 149, 149, 152, 152, 158, 158, 167, 167, 200, 200, 203, 203, 207, 207, 217, 217, 220, 220, 226, 226, 233, 233, 238, 238, 253, 253, 254, 254, 263, 263, 274, 274, 278, 278, 292, 292, 298, 298, 299, 299, 310, 310, 314, 314, 320, 320, 329, 329, 335, 335, 340, 340, 355, 355, 362, 362, 372, 372, 377, 377, 384, 384, 394, 394, 402, 402, 413, 413, 422, 422, 437, 437, 448, 448, 466, 466, 474, 474, 501, 501, 510, 510, 520, 520, 545, 545, 558, 558, 595, 595, 605, 605, 698, 698, 727, 727, 780, 780], "q = (1/2, 0, 1/2)": [49, 49, 58, 58, 66, 66, 68, 68, 72, 72, 88, 88, 91, 91, 98, 98, 103, 103, 112, 112, 115, 115, 119, 119, 131, 131, 133, 133, 138, 138, 138, 138, 146, 146, 154, 154, 159, 159, 166, 166, 178, 178, 182, 182, 202, 202, 203, 203, 213, 213, 217, 217, 229, 229, 238, 238, 246, 246, 246, 246, 250, 250, 264, 264, 274, 274, 280, 280, 291, 291, 291, 291, 303, 303, 312, 312, 314, 314, 318, 318, 326, 326, 333, 333, 348, 348, 350, 350, 365, 365, 370, 370, 376, 376, 379, 379, 387, 387, 404, 404, 413, 413, 416, 416, 433, 433, 443, 443, 470, 470, 493, 493, 493, 493, 509, 509, 538, 538, 546, 546, 558, 558, 597, 597, 601, 601, 681, 681, 727, 727, 780, 780], "q = (1/2, 1/2, 0)": [52, 52, 61, 61, 73, 73, 81, 81, 86, 86, 91, 91, 94, 94, 96, 96, 105, 105, 106, 106, 106, 106, 125, 125, 128, 128, 131, 131, 136, 136, 144, 144, 154, 154, 162, 162, 178, 178, 180, 180, 183, 183, 188, 188, 194, 194, 195, 195, 199, 199, 201, 201, 227, 227, 229, 229, 254, 254, 261, 261, 263, 263, 266, 266, 277, 277, 282, 282, 289, 289, 293, 293, 300, 300, 308, 308, 315, 315, 316, 316, 330, 330, 333, 333, 350, 350, 350, 350, 368, 368, 368, 368, 376, 376, 380, 380, 392, 392, 394, 394, 411, 411, 417, 417, 435, 435, 439, 439, 469, 469, 492, 492, 493, 493, 508, 508, 544, 544, 558, 558, 579, 579, 595, 595, 637, 637, 640, 640, 757, 757, 761, 761], "q = (0, 1/2, 0)": [54, 54, 70, 70, 75, 75, 77, 77, 82, 82, 92, 92, 94, 94, 98, 98, 106, 106, 108, 108, 114, 114, 116, 116, 122, 122, 131, 131, 137, 137, 140, 140, 142, 142, 156, 156, 158, 158, 159, 159, 189, 189, 191, 191, 201, 201, 203, 203, 208, 208, 212, 212, 224, 224, 233, 233, 247, 247, 251, 251, 265, 265, 270, 270, 276, 276, 281, 281, 287, 287, 290, 290, 308, 308, 311, 311, 318, 318, 323, 323, 327, 327, 336, 336, 339, 339, 352, 352, 362, 362, 371, 371, 381, 381, 386, 386, 391, 391, 399, 399, 408, 408, 416, 416, 434, 434, 446, 446, 468, 468, 482, 482, 496, 496, 502, 502, 527, 527, 554, 554, 579, 579, 589, 589, 631, 631, 656, 656, 757, 757, 762, 762], "q = (1/2, 1/2, 1/2)": [54, 54, 54, 54, 78, 78, 78, 78, 90, 90, 90, 90, 96, 96, 96, 96, 105, 105, 105, 105, 119, 119, 119, 119, 130, 130, 130, 130, 137, 137, 137, 137, 159, 159, 159, 159, 176, 176, 176, 176, 187, 187, 187, 187, 194, 194, 194, 194, 203, 203, 203, 203, 228, 228, 228, 228, 257, 257, 257, 257, 267, 267, 267, 267, 279, 279, 279, 279, 292, 292, 292, 292, 302, 302, 302, 302, 315, 315, 315, 315, 333, 333, 333, 333, 348, 348, 348, 348, 368, 368, 368, 368, 377, 377, 377, 377, 394, 394, 394, 394, 413, 413, 413, 413, 436, 436, 436, 436, 481, 481, 481, 481, 498, 498, 498, 498, 548, 548, 548, 548, 590, 590, 590, 590, 640, 640, 640, 640, 759, 759, 759, 759], "q = (1/2, 0, 0)": [54, 54, 59, 59, 59, 59, 63, 63, 76, 76, 88, 88, 93, 93, 98, 98, 107, 107, 109, 109, 113, 113, 122, 122, 123, 123, 132, 132, 136, 136, 142, 142, 148, 148, 157, 157, 158, 158, 168, 168, 179, 179, 182, 182, 200, 200, 206, 206, 209, 209, 220, 220, 226, 226, 242, 242, 242, 242, 247, 247, 252, 252, 264, 264, 269, 269, 276, 276, 286, 286, 293, 293, 305, 305, 314, 314, 317, 317, 320, 320, 325, 325, 334, 334, 348, 348, 357, 357, 362, 362, 367, 367, 375, 375, 382, 382, 386, 386, 399, 399, 415, 415, 418, 418, 431, 431, 442, 442, 475, 475, 486, 486, 503, 503, 515, 515, 529, 529, 546, 546, 558, 558, 597, 597, 619, 619, 670, 670, 727, 727, 780, 780], "q = (0, 1/2, 1/2)": [57, 57, 60, 60, 72, 72, 73, 73, 81, 81, 82, 82, 100, 100, 101, 101, 106, 106, 111, 111, 121, 121, 121, 121, 123, 123, 131, 131, 138, 138, 139, 139, 147, 147, 152, 152, 153, 153, 161, 161, 186, 186, 193, 193, 201, 201, 204, 204, 205, 205, 210, 210, 227, 227, 230, 230, 252, 252, 252, 252, 261, 261, 274, 274, 278, 278, 279, 279, 286, 286, 295, 295, 303, 303, 307, 307, 316, 316, 319, 319, 329, 329, 337, 337, 343, 343, 350, 350, 368, 368, 375, 375, 378, 378, 381, 381, 390, 390, 397, 397, 416, 416, 417, 417, 434, 434, 444, 444, 474, 474, 478, 478, 490, 490, 499, 499, 534, 534, 556, 556, 581, 581, 588, 588, 631, 631, 656, 656, 757, 757, 762, 762]}, "dispersion_cm-1": {"(ζ, 0, 0)": {"ζ = 0": [0, 0, 0, 70, 73, 75, 76, 79, 79, 80, 87, 87, 88, 89, 90, 93, 93, "…", 703, 721, 731, 780, 781], "ζ = 1/4*": [30, 34, 44, 66, 66, 69, 69, 73, 78, 81, 84, 86, 89, 89, 94, 96, "…", 691, 725, 730, 780, 780], "ζ = 1/2": [54, 54, 59, 59, 59, 59, 63, 63, 76, 76, 88, 88, 93, 93, 98, 98, 107, 107, 109, 109, 113, 113, 122, 122, 123, 123, 132, 132, 136, 136, "…", 597, 597, 619, 619, 670, 670, 727, 727, 780, 780]}, "(0, ζ, 0)": {"ζ = 0": [0, 0, 0, 70, 73, 75, 75, 78, 79, 80, 87, 87, 88, 89, 90, 93, 93, "…", 692, 721, 732, 779, 780], "ζ = 1/4*": [29, 38, 60, 69, 72, 73, 78, 79, 81, 81, 86, 89, 90, 92, 94, "…", 679, 732, 740, 774, 778], "ζ = 1/2": [54, 54, 70, 70, 75, 75, 77, 77, 82, 82, 92, 92, 94, 94, 98, 98, 106, 106, 108, 108, 114, 114, 116, 116, 121, 121, 131, 131, 137, 137, "…", 589, 589, 631, 631, 656, 656, 757, 757, 762, 762]}, "(0, 0, ζ)": {"ζ = 0": [0, 0, 0, 70, 73, 75, 75, 78, 79, 81, 87, 88, 89, 89, 90, 93, 93, "…", 694, 721, 731, 779, 782], "ζ = 1/4*": [24, 27, 45, 64, 69, 72, 74, 78, 80, 80, 84, 86, 86, 91, 96, "…", 696, 723, 730, 779, 781], "ζ = 1/2": [46, 46, 51, 51, 68, 68, 80, 80, 83, 83, 84, 84, 91, 91, 98, 98, 103, 103, 105, 105, 111, 111, 120, 120, 123, 123, 132, 132, 138, 138, "…", 595, 595, 605, 605, 698, 698, 727, 727, 780, 780]}}, "density_of_states": {"bin_width_cm-1": 40, "percent_of_modes": [0, 6, 11, 11, 7, 7, 8, 10, 7, 8, 5, 3, 4, 4, 2, 2, 1, 0, 2, 2]}, "mean_frequency_cm-1": 298, "mean_frequency_by_element_cm-1": {"La": 135, "Mo": 251, "O": 374}, "debye_temperature_of_the_mean_frequency_K": 571, "widest_gap_cm-1": 18, "branch_groups": [{"branches": 128, "range_cm-1": [0, 703], "kinetic_energy_percent": {"O": 63, "La": 28}}, {"branches": 4, "range_cm-1": [721, 782], "kinetic_energy_percent": {"O": 98}}], "zero_point_energy_meV_per_atom": 55.3, "vibrational_free_energy_meV_per_atom": {"50 K": 55, "100 K": 53, "200 K": 41, "298 K": 21, "600 K": -79, "1000 K": -268}, "vibrational_entropy_J_per_K_mol_atoms": {"50 K": 1.9, "100 K": 6.5, "200 K": 15.8, "298 K": 23.3, "600 K": 39.0, "1000 K": 51.3}, "isochoric_heat_capacity_J_per_K_mol_atoms": {"50 K": 4.0, "100 K": 9.7, "200 K": 17.1, "298 K": 20.5, "600 K": 23.6, "1000 K": 24.4}, "isochoric_specific_heat_at_298_K_J_per_g_K": 0.361, "mean_on_site_force_constant_N_per_m": {"La": 192, "Mo": 477, "O": 155}, "rms_displacement_along_one_axis_at_298_K_Å": {"La": 0.075, "Mo": 0.062, "O": 0.093}, "rms_displacement_along_one_axis_at_0_K_Å": {"La": 0.033, "Mo": 0.032, "O": 0.06}, "rms_displacement_by_axis_at_298_K_Å": {"La": {"a": 0.083, "b": 0.071, "c": 0.07}, "Mo": {"a": 0.069, "b": 0.056, "c": 0.06}, "O": {"a": 0.104, "b": 0.084, "c": 0.089}}}, "structure": {"cell": {"a": 7.653, "b": 7.739, "c": 11.097}, "sites": [["La", "4a", 0.0293, 0.0093, 0.2462], ["La", "4a", 0.1918, 0.2537, 0.5198], ["La", "4a", 0.2014, 0.2446, 0.9655], ["Mo", "4a", 0.0028, 0.499, 0.7499], ["O", "4a", 0.0103, 0.7618, 0.3813], ["O", "4a", 0.0392, 0.7479, 0.118], ["O", "4a", 0.0757, 0.2555, 0.742], ["O", "4a", 0.1277, 0.5532, 0.6112], ["O", "4a", 0.1747, 0.9652, 0.6291], ["O", "4a", 0.1927, 0.5313, 0.8692], ["O", "4a", 0.2113, 0.9625, 0.8709]], "relaxed_in": "r²SCAN+U (U = 2.7 eV on Mo)", "starting_structure": "a calculated one from the Materials Project"}, "ground_state": {"method": "r²SCAN+U", "program": "dft", "energy_above_hull_meV_per_atom": 0, "magnetic_order": "antiferromagnetic"}, "notes_on_the_results": {"notes": ["The zone's boundary is listed only where a wave doubles the cell. The softest mode there has 71% of its kinetic energy on La, 16% on O and 13% on Mo, and moves the atoms mostly along a.", "The forces are those of its calculated antiferromagnetic order at 0 K."]}, "run_times": {"this_property": ["r²SCAN+U single point, 298 runs (spin-polarised): from 81 s (44 atoms, 32 k-points) to 6.4 min (88 atoms, 16 k-points) on 16 vCPUs, summing to 18 h.", "PBEsol+U single point, 3 runs (44 atoms, spin-polarised): from 25 s (18 k-points) to 80 s (72 k-points) on 16 vCPUs (AMD EPYC), summing to 2.3 min.", "PBEsol+U search for the lowest filling of the orbitals (44 atoms, 4 k-points, spin-polarised, light settings): 6.6 min on 4 vCPUs (AMD EPYC).", "PBEsol+U relaxation (44 atoms, 18 k-points, spin-polarised, 9 steps): 93 s on 16 vCPUs (AMD EPYC).", "PBEsol+U single point with band energies, 2 runs (44 atoms, 72 k-points, spin-polarised): 3.0 min (bands at 67 k-points) and 4.1 min (bands at 38 k-points) on 16 vCPUs.", "PBEsol+U DFPT permittivity and Born charges with their ground state (44 atoms, 24 k-points, 96-point k-mesh for the field's response in a reduced basis, spin-polarised): 12 min on 32 vCPUs (AMD EPYC).", "phonopy, phonon spectrum and thermal properties from given force constants (44 atoms): 11 s on 4 vCPUs (AMD EPYC).", "phonopy, phonon density of states from given force constants (44 atoms): 4 s on 4 vCPUs (AMD EPYC).", "phonopy, phonon dispersion from given force constants (44 atoms): 2 s on 4 vCPUs (AMD EPYC).", "Together these used 293 vCPU-hours."]}}